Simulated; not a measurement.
{"material": "amorphous B₆₃Al₃₇ oxynitride with 24% N", "nominal_atomic_percent": {"Al": 15.82, "B": 26.93, "N": 13.74, "O": 43.51}, "how_its_cells_were_made": "The learned potential PET-MAD-S 1.6 cooled 6 melts of about 102 atoms (starting temperature 3200 to 3700 K) at 89 to 100 K/ps, with its pressure corrected to DFT's, to 45% of their starting temperature, and then to 300 K in a few ps. VASP, in r²SCAN+rVV10 without spin, then relaxed each glass's atoms and volume at 0 K. Springs kept the hot anions from pairing. So fast a quench leaves more disorder than a real glass has, and the composition may really crystallise or unmix.", "caution": "Some of these results are doubtful; see the notes after them.", "cell": "Number 4 of 6. One cell's values scatter about the glass's.", "atoms_in_the_cell": {"Al": 16, "B": 28, "N": 14, "O": 45}, "structure": {"method": "A learned potential's quench, last relaxed in r²SCAN+rVV10 by our DFT code.", "cubic_cell_side_angstrom": 10.456, "positions_angstrom": {"Al": [[8.35, 8.62, 0.93], [3.53, 0.33, 1.34], [5.78, 1.91, 8.26], [1.61, 2.56, 0.43], [1.01, 0.89, 7.93], [1.55, 9.12, 3.2], [1.5, 3.25, 6.32], [6.65, 6.71, 7.63], [2.46, 5.48, 4.99], [9.56, 3.16, 2.55], [7.24, 9.87, 8.11], [4.29, 7.29, 2.88], [7.4, 3.88, 7.15], [6.93, 0.51, 5.64], [4.31, 4.4, 7.67], [1.47, 5.52, 9.54]], "B": [[1.55, 7.56, 1.53], [0.81, 0.89, 2.33], [0.19, 7.7, 10.28], [8.86, 5.99, 2.61], [10.3, 6.28, 4.64], [9.25, 9.6, 5.64], [1.45, 9.82, 5.91], [7.45, 1.62, 3.74], [4.93, 1.07, 3.64], [3.43, 3.23, 3.93], [4.69, 9.88, 7.03], [9.17, 5.15, 8.61], [9.42, 9.92, 3.2], [4.07, 8.99, 9.45], [6.95, 7.62, 2.61], [8.26, 3.02, 9.58], [0.3, 5.82, 6.94], [4.5, 4.68, 2.04], [3.41, 8.46, 5.21], [7.43, 1.9, 1.32], [4.74, 6.35, 5.61], [4.26, 2.89, 0.29], [9.79, 9.69, 9.26], [4.15, 6.45, 8.98], [5.75, 9.76, 3.14], [6.47, 0.1, 0.14], [3.08, 2.5, 8.67], [8.93, 2.95, 5.15]], "N": [[7.93, 1.88, 5.04], [7.96, 7.05, 1.98], [6.32, 0.47, 3.85], [7.89, 2.26, 2.58], [2.11, 8.99, 4.91], [9.57, 8.43, 10.03], [10.45, 5.72, 8.35], [0.45, 2.07, 1.74], [1.29, 7.02, 0.2], [3.8, 7.09, 4.69], [5.73, 0.45, 6.98], [5.88, 8.36, 2.99], [4.21, 2.11, 3.95], [4.37, 2.77, 9.29]], "O": [[6.27, 0.49, 9.32], [7.92, 5.45, 7.97], [8.71, 3.91, 6.09], [4.39, 9.14, 5.89], [2.02, 1.81, 9.22], [2.4, 3.58, 4.8], [4.08, 9.5, 8.19], [6.3, 1.1, 1.11], [1.38, 5.05, 6.49], [8.21, 2.33, 0.27], [10.1, 6.56, 6.01], [2.11, 0.18, 6.74], [6.84, 9.31, 0.43], [3.96, 9.77, 0.08], [0.36, 2.23, 7.05], [4.89, 3.86, 0.99], [4.48, 10.34, 2.81], [8.96, 9.3, 4.32], [3.35, 2.05, 0.97], [2.77, 7.9, 2.17], [9.22, 4.84, 2.02], [5.29, 5.84, 8.47], [3.98, 5.29, 6.1], [1.95, 0.07, 2.05], [8.84, 9.89, 2.03], [1.75, 4.18, 0.07], [8.09, 9.82, 6.37], [6.01, 6.57, 5.99], [3.08, 5.63, 8.7], [0.6, 10.1, 9.07], [4.1, 7.62, 9.64], [8.74, 10.4, 8.85], [3.63, 4.34, 3.07], [2.97, 3.11, 7.43], [5.71, 3.44, 7.08], [9.95, 3.11, 4.27], [0.19, 0.14, 3.38], [1.07, 6.07, 4.11], [4.93, 5.95, 2.03], [6.82, 8.24, 8.23], [9.16, 6.32, 3.91], [0.04, 9.76, 6.15], [7.49, 2.69, 8.49], [9.11, 4.09, 9.5], [0.51, 8.09, 2.22]]}}, "density": {"method": "The volume that VASP's r²SCAN+rVV10 gave after the learned potential's quench.", "known_error": "It was 4% from the measured density (root mean square) in 45 oxide glasses and dense films.", "g_per_cm3": 2.4}, "thermal_conductivity": {"method": "Calculated by the harmonic theory of Allen and Feldman, in r²SCAN+rVV10 without spin, by our plane-wave PAW DFT code. That relaxed the cell's atoms again at its volume, to 0.003 eV/Å, and found its force constants by perturbation theory, at 500 eV and Γ. They were interpolated to 4×4×4 wavevectors, with the long-ranged forces of the Born charges. A mode's diffusivity sums its couplings to the others by the heat flux, and we gave that sum's delta function a Gaussian's standard deviation of 1.8 meV, which is four spacings of the lower half of the modes. The modes have Bose–Einstein statistics, and the structure is frozen at every temperature. Anharmonicity, the long free paths of sound waves, any electrons' heat and a film's interfaces are left out.", "known_error": "It usually reads low, and it failed its check on films. For about 55 bulk oxide glasses at room temperature, it gave a median 0.8 of the measured value, and 0.65 to 1.1 for eight in ten. About a quarter of those were measured as diffusivities, which we multiplied by our own heat capacities. For 19 oxide and nitride films the median was 0.8 too, but that range was 0.5 to 1.6, and it predicted the changes between one laboratory's films no better than assuming none. In–Zn and In–Ga–Zn oxides read 0.45 to 0.75, and no oxide of Hf or Zr could be checked. Other temperatures are nearly unchecked, and the cold values can be much lower still, as Si₃N₄'s was at 100 K.", "at_300_k_w_per_m_k": 0.864, "along_x_y_and_z_at_300_k_w_per_m_k": [0.791, 0.923, 0.878], "by_temperature_w_per_m_k": {"100 K": 0.384, "150 K": 0.56, "200 K": 0.691, "250 K": 0.789, "300 K": 0.864, "400 K": 0.972, "500 K": 1.04, "600 K": 1.09}}, "dielectric_response": {"method": "Perturbation theory in r²SCAN+rVV10 by our DFT code, on a shifted 2×2×2 mesh, with the ions' part from the harmonic modes at Γ. One soft mode can dominate that part in a cell.", "known_error": "These weren't themselves checked against measurements. In 356 oxide cells both constants were a median 2% above those of a method in VASP, whose static constant erred by about 25% against measured oxides. That one was 1.6 to 1.8 times too high for five of nine films with much La or Zr, and only 0.4 to 0.6 of the four highest measured constants, those of Nb₂O₅, SrTa₂O₆, LaLuO₃ and a bismuth borate.", "electronic_dielectric_constant": 2.75, "static_dielectric_constant": 5.7, "mean_born_charges_e": {"Al": 2.78, "B": 2.16, "N": -1.98, "O": -1.72}}, "notes_on_the_results": {"caution": ["In this cell, as last relaxed in r²SCAN+rVV10 by our DFT code, boron has only two neighbours within 2 Å at 2 of 28 sites. The learned potential's fast quench often leaves such atoms, which a real glass needn't have. In r²SCAN+rVV10, cells with them typically have a harmonic mode at 1,800 to 2,100 cm⁻¹, which cells without them lack."]}, "run_times": ["r²SCAN+rVV10 relaxation, perturbation theory with a field and Allen–Feldman sums in our DFT code (103 atoms): 311 s on 16 vCPUs (AMD EPYC)."]}